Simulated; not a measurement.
{"formula": "K2MnF4", "space_group": "I4/mmm", "property": "band gap", "method": {"name": "HSE06, without phonons or spin–orbit coupling", "program": "dft", "known_error": "We have no test on such salts of divalent manganese, and in our tests on ten ionic halides without moments, to which it gave 4 to 6 eV, HSE06 was 1.1 to 2.6 eV narrower than the measured band gap."}, "notes": ["Whether the gap is direct is judged in the zone of the magnetic cell, which is twice as large as the crystal's primitive cell and folds its bands.", "Excitations within a partly filled d shell can absorb light far below this gap.", "The remaining notes are on the crystal's structure and ground state.", "r²SCAN+U can choose the wrong magnetic order, or give one to a crystal that really has none."], "caution": "The crystal's structure or ground state is in some doubt; see the notes after the results.", "structure": {"cell": {"a": 4.176, "c": 13.204}, "sites": [["K", "4e", 0, 0, 0.3546], ["Mn", "2a", 0, 0, 0], ["F", "4c", 0, 0.5, 0], ["F", "4e", 0, 0, 0.1597]], "relaxed_in": "r²SCAN+U (U = 1.7 eV on Mn)", "starting_structure": "a calculated one from the Materials Project"}, "values": {"band_gap_eV": 4.85, "gap_type": "indirect", "least_direct_gap_eV": 4.96, "sizes_of_the_largest_moments_within_atomic_spheres_μB": {"Mn": 4.23}}, "measured": ["Measured: ordered moment 4.54 μB (K2NiF4 type, single crystal, for Mn, 4.2 K, neutron scattering)."], "ground_state": {"method": "r²SCAN+U", "program": "dft", "energy_above_hull_meV_per_atom": 1, "band_gap_eV": 3.81, "magnetic_order": "antiferromagnetic"}, "notes_on_the_results": {"notes": ["The remaining notes are on the crystal's structure and ground state.", "Learned potentials relaxed some other structures of this formula and put them higher, and DFT didn't calculate them, so one may still be lower."]}, "run_times": {"this_property": ["HSE06 single point with band energies (14 atoms, 36 k-points, bands at 3 k-points, spin-polarised): 21 s on 16 vCPUs (AMD EPYC)."]}}